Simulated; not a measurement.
{"material": "WGe₂ on AlAs(110)", "family": "semiconductors under one contact", "design": {"semiconductor": "AlAs", "face": "(110)", "contact": "WGe2"}, "name": "WGe₂ on AlAs(110)", "semiconductor": "AlAs", "semiconductor_face": "(110)", "contact": "WGe2", "contact_structure": "MoSi₂ type", "contact_space_group": "I4/mmm", "spin": "none, so any magnetic order is left out", "terminating_element": null, "segregated_element": null, "method": "Periodic cells of alternating semiconductor and contact, each with two interfaces and its own orientation of the contact, which takes the strain. The learned potential PET-MAD chose each cell's endings and arrangement. Our DFT code then relaxed all but the semiconductor's middle in r²SCAN (PAW, 480 eV). A barrier joins r²SCAN's Fermi level to the bulk's HSE06 band edges through the electrostatic potential in that middle, with spin–orbit coupling in the valence edge. It and the interface energy are means of the cell's two interfaces. The interface energy is against the bulk semiconductor and the strained contact, whose strain energy is the learned potential's, at the chemical potentials given, and against the pure element for any added atoms. A relaxation has settled once its forces are under 0.12 eV/Å and the next step promises under 0.03 eV, or once they are under 0.35 eV/Å and two steps have gained under 0.03 eV.", "check_against_measurements": {"summary": "The calculated electron barriers were compared with 84 published values, for cleanly laid metals and a few silicides on 16 semiconductors, and their difference between two semiconductors under one contact was 0.42 eV off (root mean square), or 0.38 eV without two partly finished cases. Diamond, SiC, GaN and ZnO were then set aside, as their barriers had been 0.6 to 1.2 eV off in separate checks of changing the contact, and on the other eleven it was 0.30 eV off, against 0.58 eV for predicting none, with barriers that were 0.16 eV too low on average, and nearly 0.4 eV on ZnS, ZnTe and CdTe. The difference between two contacts on one III–V crystal was worse than predicting none, and so was that between two nitrides or other such compounds on Si or Ge. On Ge, counting a later comparison, six of the seven contacts that were calculated under 0.35 eV measure 0.49 to 0.60. The ordered alloys, InAs, GaSb, AlSb, AlP, BP, BAs, BeTe, CdSe, the polar faces of CdS, compound contacts on any of these but Si and Ge, hole barriers, interface energies and the effect of changing the face are unchecked.", "properties": {"electron barrier": {"bar": "missed, with an error in a change of 0.42 eV, against a bar of 0.40 and 1.50 for predicting no change, once two partly finished cases are counted", "least_change_taken_as_resolved": "0.45 eV"}}, "failed": {"a barrier's change between two contacts on one III–V crystal": "an error in a change of 0.22 eV, against a bar of 0.40 and 0.17 for predicting no change", "a barrier's change between two nitrides or other such compounds on Si or Ge": "an error in a change of 0.36 eV, against a bar of 0.40 and 0.26 for predicting no change"}}, "notes": ["arsenic's chemical potential is against its layers as r²SCAN relaxed them, which lie much further apart than in grey arsenic", "every interface is clean and at 0 K; the search lets the outer 3 to 4 Å of each crystal mix, which for a reactive metal can take up most or all of the contact, as that may be only 11 Å thick", "the search is short and can miss the lowest arrangement, and the barriers have no image lowering or band bending", "the k-mesh is shifted to leave out the zone's centre, so states at a band's very edge aren't sampled; a negative barrier means that the Fermi level lies in the band, and its size is rough", "VASP supplied the band edges' small steps from the k-mesh to the true extrema, and the spin–orbit shift"], "electron_barrier_eV": 0.96, "hole_barrier_eV": 1.03, "hse06_band_gap_eV": 1.99, "interface_energy_J_per_m2": 1.16, "values_are": "means over the cells", "cells_without_a_result": 0, "barrier_standard_error_eV": 0.07, "barrier_standard_error_is": "from the 0.14 eV by which such a contact's cells usually scatter", "chemical_potentials_against_the_elements_eV": {"Al": -0.63, "As": -0.63, "W": 0.13, "Ge": 0.13}, "cells": [{"contact_face": "(001)", "contact_strains_percent": [4.6, -1.4], "area_angstrom2": 68.4, "formula": "Al42As44Ge48W24", "electron_barrier_eV": 1.03, "hole_barrier_eV": 0.97, "interface_energy_J_per_m2": 1.07, "k_mesh": [4, 4, 1], "largest_force_eV_per_angstrom": 0.042, "relaxation_settled": true, "thickest_mixed_layer_angstrom": 0.1, "contact_atoms": 72, "contact_atoms_over_3.6_angstrom_from_the_semiconductors": 52, "structure_from_the_learned_potential": {"lattice_angstrom": [[4.014, 5.676, 0.0], [-8.028, 5.676, 0.0], [-0.346, -3.322, 46.1]], "species": ["Ge", "Ge", "Ge", "Ge", "Ge", "Ge", "W", "W", "W", "W", "W", "W", "Ge", "Ge", "Ge", "Ge", "As", "Ge", "Ge", "As", "Al", "Al", "As", "Al", "As", "As", "As", "Al", "As", "Al", "Al", "Al", "Al", "Al", "As", "As", "As", "Al", "As", "Al", "As", "Al", "As", "Al", "As", "Al", "As", "Al", "As", "Al", "As", "Al", "As", "Al", "As", "Al", "As", "Al", "As", "Al", "As", "Al", "As", "Al", "As", "Al", "As", "Al", "As", "Al", "As", "Al", "As", "Al", "As", "Al", "As", "Al", "As", "As", "As", "As", "Al", "Al", "Al", "Al", "Al", "Al", "As", "As", "As", "As", "Al", "Al", "As", "As", "Al", "Al", "As", "As", "Al", "Al", "As", "Ge", "Ge", "As", "Ge", "Ge", "Ge", "Ge", "W", "W", "W", "W", "W", "W", "Ge", "Ge", "Ge", "Ge", "Ge", "Ge", "Ge", "Ge", "Ge", "Ge", "Ge", "Ge", "W", "W", "W", "W", "W", "W", "Ge", "Ge", "Ge", "Ge", "Ge", "Ge", "Ge", "Ge", "Ge", "Ge", "Ge", "Ge", "W", "W", "W", "W", "W", "W", "Ge", "Ge", "Ge", "Ge", "Ge", "Ge"], "cartesian_positions_angstrom": [[-4.427, 4.58, -17.352], [-1.764, 2.663, -17.297], [-2.425, 7.4, -17.192], [0.242, 5.511, -17.17], [-7.146, 6.435, -17.152], [-5.111, 9.286, -17.052], [-0.049, 7.968, -16.076], [-4.754, 6.853, -16.046], [0.503, 3.117, -16.048], [-2.68, 9.766, -16.052], [-2.132, 4.995, -16.022], [2.528, 6.007, -15.979], [-4.432, 4.593, -14.654], [-1.718, 2.577, -14.588], [-3.23, 7.925, -14.32], [0.865, 4.868, -14.215], [-1.024, 6.536, -14.222], [-6.362, 7.474, -14.093], [-3.798, 11.084, -14.096], [-4.119, 4.197, -12.167], [-1.952, 3.0, -12.128], [-2.046, 8.361, -12.067], [-3.998, 9.911, -11.92], [-5.968, 8.445, -11.863], [0.174, 4.262, -11.882], [2.046, 7.209, -10.107], [-2.047, 7.013, -10.048], [-4.049, 5.583, -10.094], [-5.993, 7.027, -9.922], [0.066, 5.78, -10.007], [-4.035, 11.4, -9.996], [-2.027, 8.492, -8.048], [-1.984, 2.862, -8.031], [-6.014, 8.529, -7.991], [-4.021, 4.221, -8.045], [0.023, 4.288, -8.04], [-4.018, 9.938, -8.024], [-4.014, 5.676, -6.021], [-2.007, 7.095, -6.021], [-8.028, 5.676, -6.021], [-6.021, 7.095, -6.021], [0.0, 5.676, -6.021], [-2.007, 1.419, -6.021], [-2.007, 8.514, -4.014], [-4.014, 4.257, -4.014], [-6.021, 8.514, -4.014], [-4.014, 9.934, -4.014], [-2.007, 2.838, -4.014], [0.0, 4.257, -4.014], [-4.014, 5.676, -2.007], [-2.007, 7.095, -2.007], [0.0, 0.0, -2.007], [-6.021, 7.095, -2.007], [0.0, 5.676, -2.007], [-2.007, 1.419, -2.007], [-2.007, 8.514, 0.0], [-4.014, 4.257, 0.0], [-6.021, 8.514, 0.0], [-4.014, 9.934, 0.0], [-2.007, 2.838, 0.0], [0.0, 4.257, 0.0], [-4.014, 5.676, 2.007], [-2.007, 7.095, 2.007], [-8.028, 5.676, 2.007], [-6.021, 7.095, 2.007], [0.0, 5.676, 2.007], [-2.007, 1.419, 2.007], [-2.007, 8.514, 4.014], [-4.014, 4.257, 4.014], [2.007, 2.838, 4.014], [-4.014, 9.934, 4.014], [-2.007, 2.838, 4.014], [0.0, 4.257, 4.014], [-4.014, 5.676, 6.021], [-2.007, 7.095, 6.021], [-8.028, 5.676, 6.021], [-6.021, 7.095, 6.021], [0.0, 5.676, 6.021], [-2.007, 1.419, 6.021], [-4.012, 4.241, 8.005], [-0.014, 4.247, 8.04], [-4.006, 9.948, 8.048], [-2.011, 8.518, 8.014], [-6.016, 8.528, 8.018], [-2.014, 2.814, 8.048], [-4.013, 5.679, 9.98], [-3.988, 11.382, 10.055], [-0.035, 5.644, 10.062], [-2.02, 7.096, 10.021], [-5.996, 7.129, 10.039], [1.989, 7.044, 10.069], [-3.996, 4.187, 11.924], [-2.035, 8.553, 11.995], [-5.962, 8.613, 12.009], [-0.049, 4.168, 12.061], [-3.982, 10.039, 12.12], [-2.054, 2.744, 12.105], [-3.973, 5.605, 13.866], [-5.86, 7.095, 13.886], [-2.001, 7.068, 13.926], [-0.047, 5.515, 14.08], [-3.969, 11.509, 14.133], [1.892, 7.032, 14.174], [-4.367, 4.631, 16.094], [-1.8, 8.243, 16.1], [0.971, 3.693, 16.222], [-5.181, 7.702, 16.218], [-1.248, 5.082, 16.319], [-3.74, 11.082, 16.586], [1.585, 7.421, 16.653], [-3.505, 8.839, 17.979], [-0.136, 2.146, 18.022], [-2.759, 4.003, 18.047], [-5.531, 5.948, 18.047], [-0.681, 6.919, 18.049], [1.948, 5.124, 18.078], [-3.117, 6.438, 19.047], [-1.139, 9.264, 19.153], [-5.791, 8.34, 19.172], [-0.431, 4.55, 19.189], [-3.781, 11.17, 19.3], [1.581, 7.41, 19.356], [-0.812, 6.91, 20.681], [1.894, 5.0, 20.707], [-3.446, 8.775, 20.667], [-2.794, 4.122, 20.688], [-0.076, 2.204, 20.697], [-5.42, 5.969, 20.685], [-3.119, 6.448, 22.027], [-0.444, 4.548, 22.03], [-5.79, 8.334, 22.029], [-1.116, 9.282, 22.024], [1.57, 7.396, 22.054], [-3.783, 11.174, 22.053], [-0.767, 6.917, 23.331], [1.905, 5.026, 23.344], [-3.449, 8.812, 23.342], [-2.783, 4.072, 23.347], [-0.105, 2.18, 23.352], [-5.461, 5.966, 23.349], [-3.109, 6.445, 24.753], [-0.437, 4.554, 24.75], [-5.787, 8.338, 24.762], [-1.111, 9.274, 24.754], [1.567, 7.384, 24.766], [-3.787, 11.167, 24.769], [-5.457, 5.974, 26.074], [-2.785, 4.078, 26.069], [-0.102, 2.186, 26.078], [-3.457, 8.804, 26.077], [-0.775, 6.92, 26.046], [1.899, 5.021, 26.052], [-3.152, 6.436, 27.415], [-0.45, 4.525, 27.394], [-5.787, 8.3, 27.436], [-1.122, 9.322, 27.413], [1.593, 7.408, 27.409], [-3.748, 11.17, 27.42]]}, "structure_relaxed_in_r2scan": {"lattice_angstrom": [[4.014, 5.676, 0.0], [-8.028, 5.676, 0.0], [-0.354, -3.264, 46.125]], "species": ["Ge", "Ge", "Ge", "Ge", "Ge", "Ge", "W", "W", "W", "W", "W", "W", "Ge", "Ge", "Ge", "Ge", "As", "Ge", "Ge", "As", "Al", "Al", "As", "Al", "As", "As", "As", "Al", "As", "Al", "Al", "Al", "Al", "Al", "As", "As", "As", "Al", "As", "Al", "As", "Al", "As", "Al", "As", "Al", "As", "Al", "As", "Al", "As", "Al", "As", "Al", "As", "Al", "As", "Al", "As", "Al", "As", "Al", "As", "Al", "As", "Al", "As", "Al", "As", "Al", "As", "Al", "As", "Al", "As", "Al", "As", "Al", "As", "As", "As", "As", "Al", "Al", "Al", "Al", "Al", "Al", "As", "As", "As", "As", "Al", "Al", "As", "As", "Al", "Al", "As", "As", "Al", "Al", "As", "Ge", "Ge", "As", "Ge", "Ge", "Ge", "Ge", "W", "W", "W", "W", "W", "W", "Ge", "Ge", "Ge", "Ge", "Ge", "Ge", "Ge", "Ge", "Ge", "Ge", "Ge", "Ge", "W", "W", "W", "W", "W", "W", "Ge", "Ge", "Ge", "Ge", "Ge", "Ge", "Ge", "Ge", "Ge", "Ge", "Ge", "Ge", "W", "W", "W", "W", "W", "W", "Ge", "Ge", "Ge", "Ge", "Ge", "Ge"], "cartesian_positions_angstrom": [[-4.405, 4.492, -17.347], [-1.753, 2.574, -17.306], [-2.406, 7.321, -17.176], [0.269, 5.428, -17.183], [-7.113, 6.353, -17.139], [-5.096, 9.203, -17.1], [-0.03, 7.889, -16.047], [-4.717, 6.771, -16.05], [0.488, 3.046, -16.056], [-2.656, 9.67, -16.038], [-2.088, 4.913, -15.979], [2.544, 5.948, -16.003], [-4.43, 4.551, -14.64], [-1.647, 2.396, -14.544], [-3.338, 7.925, -14.253], [0.81, 4.847, -14.25], [-1.066, 6.472, -14.188], [-6.321, 7.451, -14.075], [-3.768, 11.076, -14.088], [-4.125, 4.168, -12.161], [-1.951, 2.97, -12.139], [-2.126, 8.422, -12.061], [-4.022, 9.998, -11.863], [-5.945, 8.478, -11.874], [0.155, 4.256, -11.896], [2.029, 7.233, -10.085], [-2.052, 7.032, -10.055], [-4.048, 5.597, -10.098], [-5.975, 7.062, -9.926], [0.057, 5.79, -10.023], [-4.034, 11.462, -9.952], [-2.03, 8.494, -8.051], [-1.994, 2.878, -8.023], [-6.009, 8.542, -7.99], [-4.029, 4.236, -8.046], [0.02, 4.299, -8.046], [-4.013, 9.952, -8.017], [-4.014, 5.676, -6.021], [-2.007, 7.095, -6.021], [-8.028, 5.676, -6.021], [-6.021, 7.095, -6.021], [0.0, 5.676, -6.021], [-2.007, 1.419, -6.021], [-2.007, 8.514, -4.014], [-4.014, 4.257, -4.014], [-6.021, 8.514, -4.014], [-4.014, 9.934, -4.014], [-2.007, 2.838, -4.014], [0.0, 4.257, -4.014], [-4.014, 5.676, -2.007], [-2.007, 7.095, -2.007], [0.0, 0.0, -2.007], [-6.021, 7.095, -2.007], [0.0, 5.676, -2.007], [-2.007, 1.419, -2.007], [-2.007, 8.514, 0.0], [-4.014, 4.257, 0.0], [-6.021, 8.514, 0.0], [-4.014, 9.934, 0.0], [-2.007, 2.838, 0.0], [0.0, 4.257, 0.0], [-4.014, 5.676, 2.007], [-2.007, 7.095, 2.007], [-8.028, 5.676, 2.007], [-6.021, 7.095, 2.007], [0.0, 5.676, 2.007], [-2.007, 1.419, 2.007], [-2.007, 8.514, 4.014], [-4.014, 4.257, 4.014], [2.007, 2.838, 4.014], [-4.014, 9.934, 4.014], [-2.007, 2.838, 4.014], [0.0, 4.257, 4.014], [-4.014, 5.676, 6.021], [-2.007, 7.095, 6.021], [-8.028, 5.676, 6.021], [-6.021, 7.095, 6.021], [0.0, 5.676, 6.021], [-2.007, 1.419, 6.021], [-4.014, 4.26, 8.006], [-0.014, 4.257, 8.039], [-4.009, 9.961, 8.044], [-2.01, 8.53, 8.005], [-6.017, 8.534, 8.022], [-2.018, 2.827, 8.046], [-4.007, 5.709, 9.98], [-4.0, 11.412, 10.043], [-0.038, 5.661, 10.062], [-2.014, 7.126, 10.007], [-5.999, 7.151, 10.046], [1.98, 7.072, 10.066], [-3.98, 4.234, 11.921], [-2.036, 8.628, 11.948], [-5.97, 8.639, 12.022], [-0.055, 4.199, 12.063], [-3.997, 10.08, 12.095], [-2.054, 2.771, 12.106], [-3.95, 5.652, 13.87], [-5.875, 7.108, 13.894], [-2.023, 7.166, 13.863], [-0.123, 5.59, 14.068], [-3.968, 11.502, 14.14], [1.884, 7.021, 14.164], [-4.337, 4.638, 16.074], [-1.782, 8.26, 16.082], [0.938, 3.666, 16.184], [-5.221, 7.712, 16.241], [-1.342, 5.112, 16.257], [-3.678, 10.936, 16.543], [1.568, 7.42, 16.638], [-3.493, 8.815, 17.999], [-0.098, 2.11, 17.977], [-2.728, 3.966, 18.048], [-5.553, 5.918, 18.052], [-0.668, 6.866, 18.038], [1.963, 5.088, 18.046], [-3.109, 6.4, 19.099], [-1.112, 9.228, 19.136], [-5.768, 8.303, 19.18], [-0.415, 4.518, 19.173], [-3.776, 11.124, 19.305], [1.598, 7.367, 19.344], [-0.797, 6.883, 20.689], [1.906, 4.978, 20.713], [-3.425, 8.75, 20.684], [-2.784, 4.085, 20.695], [-0.077, 2.174, 20.7], [-5.417, 5.937, 20.698], [-3.107, 6.418, 22.033], [-0.432, 4.517, 22.019], [-5.782, 8.307, 22.018], [-1.095, 9.247, 22.031], [1.594, 7.358, 22.046], [-3.767, 11.15, 22.05], [-0.757, 6.893, 23.332], [1.912, 5.001, 23.346], [-3.443, 8.787, 23.34], [-2.769, 4.049, 23.343], [-0.087, 2.16, 23.352], [-5.446, 5.944, 23.347], [-3.099, 6.421, 24.78], [-0.43, 4.528, 24.77], [-5.78, 8.316, 24.784], [-1.099, 9.253, 24.779], [1.584, 7.368, 24.78], [-3.777, 11.15, 24.786], [-5.446, 5.952, 26.09], [-2.773, 4.054, 26.103], [-0.094, 2.169, 26.108], [-3.438, 8.775, 26.092], [-0.752, 6.884, 26.077], [1.915, 5.002, 26.072], [-3.141, 6.417, 27.434], [-0.438, 4.513, 27.411], [-5.768, 8.283, 27.443], [-1.111, 9.295, 27.425], [1.596, 7.384, 27.423], [-3.743, 11.146, 27.426]]}}, {"contact_face": "(101)", "contact_strains_percent": [5.0, -1.4], "area_angstrom2": 91.1, "formula": "Al60As60Ge59W24", "electron_barrier_eV": 1.0, "hole_barrier_eV": 1.0, "interface_energy_J_per_m2": 1.17, "k_mesh": [4, 4, 1], "largest_force_eV_per_angstrom": 0.065, "relaxation_settled": true, "thickest_mixed_layer_angstrom": 0.0, "contact_atoms": 83, "contact_atoms_over_3.6_angstrom_from_the_semiconductors": 61, "structure_from_the_learned_potential": {"lattice_angstrom": [[8.028, 5.676, 0.0], [-8.028, 5.676, 0.0], [0.421, -3.888, 45.489]], "species": ["Ge", "Ge", "Ge", "Ge", "Ge", "Ge", "W", "W", "W", "W", "W", "W", "Ge", "Ge", "Ge", "Ge", "Ge", "Ge", "Ge", "Ge", "Ge", "Ge", "Ge", "Ge", "As", "As", "Al", "Al", "Al", "As", "As", "Al", "Al", "Al", "As", "As", "Al", "As", "Al", "As", "As", "As", "As", "As", "Al", "Al", "Al", "Al", "Al", "Al", "Al", "Al", "As", "As", "As", "As", "Al", "As", "Al", "As", "Al", "As", "Al", "As", "Al", "As", "Al", "As", "Al", "As", "Al", "As", "Al", "As", "Al", "As", "Al", "As", "Al", "As", "Al", "As", "Al", "As", "Al", "As", "Al", "As", "Al", "As", "Al", "As", "Al", "As", "Al", "As", "Al", "As", "Al", "As", "Al", "As", "Al", "As", "Al", "As", "Al", "As", "Al", "As", "Al", "As", "As", "As", "As", "As", "Al", "Al", "Al", "Al", "Al", "Al", "Al", "Al", "As", "As", "As", "As", "As", "As", "As", "As", "Al", "Al", "Al", "Al", "As", "Al", "Al", "Al", "As", "Al", "As", "As", "Ge", "Ge", "Ge", "Ge", "Ge", "Ge", "Ge", "Ge", "Ge", "Ge", "Ge", "W", "W", "W", "W", "W", "W", "Ge", "Ge", "Ge", "Ge", "Ge", "Ge", "Ge", "Ge", "Ge", "Ge", "Ge", "Ge", "W", "W", "W", "W", "W", "W", "Ge", "Ge", "Ge", "Ge", "Ge", "Ge", "Ge", "Ge", "Ge", "Ge", "Ge", "Ge", "W", "W", "W", "W", "W", "W", "Ge", "Ge", "Ge", "Ge", "Ge", "Ge"], "cartesian_positions_angstrom": [[0.528, 4.046, -19.376], [3.332, 6.033, -19.349], [-3.387, 7.0, -19.337], [-2.004, 2.273, -19.262], [-0.72, 8.911, -19.245], [-6.149, 4.973, -19.167], [0.84, 6.505, -18.421], [2.2, 1.928, -18.44], [4.792, 3.876, -18.455], [7.459, 5.761, -18.406], [-1.934, 4.851, -18.402], [3.61, 8.516, -18.289], [2.299, 4.463, -17.501], [-1.445, 7.182, -17.436], [-4.362, 5.552, -17.342], [5.108, 6.342, -17.347], [0.021, 2.162, -17.045], [1.653, 8.178, -16.572], [-0.525, 4.507, -16.274], [0.188, 10.192, -16.201], [-3.233, 3.726, -16.065], [2.705, 2.28, -15.965], [-1.773, 8.768, -15.676], [4.153, 4.29, -15.749], [6.051, 7.271, -14.209], [1.965, 7.153, -14.22], [-3.942, 5.472, -14.195], [-0.071, 11.385, -14.049], [-0.0, 5.667, -14.062], [-2.036, 7.056, -13.911], [-5.963, 6.925, -13.876], [4.066, 5.906, -13.909], [1.983, 8.529, -12.148], [-1.98, 2.789, -12.086], [-3.986, 4.21, -12.077], [0.025, 4.236, -12.069], [2.064, 2.869, -12.007], [-0.024, 9.942, -12.05], [-2.03, 8.535, -11.949], [4.027, 4.321, -12.01], [2.003, 7.124, -10.096], [6.036, 7.102, -10.034], [-6.008, 7.087, -10.033], [-2.011, 7.07, -10.002], [-4.016, 5.647, -10.06], [0.019, 5.675, -10.054], [0.0, 11.351, -10.03], [4.013, 5.71, -9.997], [2.005, 8.507, -8.044], [-1.999, 2.844, -8.027], [2.01, 2.836, -8.022], [-2.007, 8.517, -8.014], [0.01, 4.262, -8.039], [-4.015, 4.25, -8.036], [0.003, 9.929, -8.028], [4.013, 4.258, -8.021], [-4.014, 5.676, -6.021], [2.007, 7.095, -6.021], [0.0, 0.0, -6.021], [-2.007, 7.095, -6.021], [0.0, 5.676, -6.021], [-2.007, 1.419, -6.021], [4.014, 5.676, -6.021], [2.007, 1.419, -6.021], [-2.007, 8.514, -4.014], [-4.014, 4.257, -4.014], [2.007, 2.838, -4.014], [0.0, 9.934, -4.014], [2.007, 8.514, -4.014], [0.0, 4.257, -4.014], [-2.007, 2.838, -4.014], [4.014, 4.257, -4.014], [0.0, 0.0, -2.007], [-2.007, 7.095, -2.007], [4.014, 5.676, -2.007], [2.007, 1.419, -2.007], [-4.014, 5.676, -2.007], [2.007, 7.095, -2.007], [0.0, 5.676, -2.007], [-2.007, 1.419, -2.007], [2.007, 2.838, 0.0], [0.0, 9.934, 0.0], [-2.007, 2.838, 0.0], [4.014, 4.257, 0.0], [-2.007, 8.514, 0.0], [-4.014, 4.257, 0.0], [2.007, 8.514, 0.0], [0.0, 4.257, 0.0], [4.014, 5.676, 2.007], [2.007, 1.419, 2.007], [0.0, 5.676, 2.007], [-2.007, 1.419, 2.007], [0.0, 0.0, 2.007], [-2.007, 7.095, 2.007], [-4.014, 5.676, 2.007], [2.007, 7.095, 2.007], [-2.007, 2.838, 4.014], [4.014, 4.257, 4.014], [2.007, 8.514, 4.014], [0.0, 4.257, 4.014], [2.007, 2.838, 4.014], [0.0, 9.934, 4.014], [-2.007, 8.514, 4.014], [-4.014, 4.257, 4.014], [0.0, 5.676, 6.021], [-2.007, 1.419, 6.021], [-4.014, 5.676, 6.021], [2.007, 7.095, 6.021], [4.014, 5.676, 6.021], [2.007, 1.419, 6.021], [0.0, 0.0, 6.021], [-2.007, 7.095, 6.021], [0.0, 9.927, 8.017], [0.004, 4.247, 8.027], [4.01, 4.254, 8.022], [-4.024, 4.261, 8.042], [-2.011, 8.515, 8.015], [-2.014, 2.842, 8.025], [2.008, 2.829, 8.044], [2.006, 8.506, 8.041], [0.006, 5.669, 10.025], [0.002, 11.354, 10.007], [-4.036, 5.678, 10.057], [4.006, 5.68, 10.016], [-2.005, 7.068, 9.999], [6.016, 7.099, 10.038], [2.001, 7.096, 10.077], [-6.033, 7.107, 10.089], [4.03, 4.196, 11.975], [0.019, 9.939, 12.008], [-0.008, 4.285, 12.056], [-4.049, 4.261, 12.084], [-2.019, 2.889, 12.015], [-1.978, 8.501, 11.972], [1.986, 2.854, 12.123], [2.01, 8.494, 12.118], [5.99, 7.091, 13.956], [0.04, 11.435, 13.969], [4.031, 5.563, 13.966], [-4.16, 5.642, 14.115], [-2.076, 7.025, 13.927], [-0.019, 5.601, 14.15], [2.046, 6.972, 14.113], [1.958, 1.583, 14.273], [-0.017, 9.578, 15.644], [-2.225, 8.36, 15.977], [0.515, 3.858, 16.015], [-5.441, 4.339, 16.052], [-2.219, 2.593, 16.161], [4.004, 4.516, 16.221], [3.039, 7.646, 16.436], [-2.739, 5.168, 16.454], [7.082, 5.757, 16.903], [2.02, 1.765, 16.984], [0.532, 6.452, 17.017], [2.126, 4.29, 18.034], [-0.425, 2.343, 18.028], [4.797, 6.293, 18.011], [0.875, 8.962, 18.056], [-1.788, 7.024, 18.123], [-4.607, 5.38, 18.202], [-1.626, 9.601, 18.872], [-4.225, 7.883, 18.878], [-3.018, 3.134, 18.9], [-0.376, 4.883, 18.928], [-7.058, 5.875, 18.966], [2.364, 6.838, 18.994], [1.235, 2.833, 20.02], [-2.836, 5.674, 20.078], [3.891, 4.736, 19.963], [-0.13, 7.545, 20.058], [6.499, 6.638, 20.004], [2.538, 9.451, 20.019], [-2.597, 8.214, 21.048], [1.425, 5.341, 21.059], [0.067, 10.075, 21.028], [4.082, 7.252, 21.06], [-5.29, 6.332, 21.07], [-1.262, 3.443, 21.03], [-1.013, 5.964, 22.081], [2.987, 3.16, 22.073], [1.646, 7.863, 22.086], [5.643, 5.041, 22.046], [-3.707, 4.072, 22.087], [0.292, 1.255, 22.055], [0.449, 3.892, 23.073], [-3.58, 6.755, 23.047], [3.103, 5.782, 23.077], [-0.918, 8.651, 23.071], [-2.244, 2.002, 23.068], [-6.268, 4.853, 23.044], [-3.363, 9.281, 24.099], [0.668, 6.4, 24.112], [-0.704, 11.168, 24.091], [3.338, 8.292, 24.103], [-6.03, 7.358, 24.074], [-1.997, 4.524, 24.086], [-1.803, 7.064, 25.095], [2.211, 4.216, 25.213], [0.913, 8.902, 25.098], [4.838, 6.103, 25.133], [-4.476, 5.184, 25.081], [-0.451, 2.341, 25.087]]}, "structure_relaxed_in_r2scan": {"lattice_angstrom": [[8.028, 5.676, 0.0], [-8.028, 5.676, 0.0], [0.454, -3.979, 45.514]], "species": ["Ge", "Ge", "Ge", "Ge", "Ge", "Ge", "W", "W", "W", "W", "W", "W", "Ge", "Ge", "Ge", "Ge", "Ge", "Ge", "Ge", "Ge", "Ge", "Ge", "Ge", "Ge", "As", "As", "Al", "Al", "Al", "As", "As", "Al", "Al", "Al", "As", "As", "Al", "As", "Al", "As", "As", "As", "As", "As", "Al", "Al", "Al", "Al", "Al", "Al", "Al", "Al", "As", "As", "As", "As", "Al", "As", "Al", "As", "Al", "As", "Al", "As", "Al", "As", "Al", "As", "Al", "As", "Al", "As", "Al", "As", "Al", "As", "Al", "As", "Al", "As", "Al", "As", "Al", "As", "Al", "As", "Al", "As", "Al", "As", "Al", "As", "Al", "As", "Al", "As", "Al", "As", "Al", "As", "Al", "As", "Al", "As", "Al", "As", "Al", "As", "Al", "As", "Al", "As", "As", "As", "As", "As", "Al", "Al", "Al", "Al", "Al", "Al", "Al", "Al", "As", "As", "As", "As", "As", "As", "As", "As", "Al", "Al", "Al", "Al", "As", "Al", "Al", "Al", "As", "Al", "As", "As", "Ge", "Ge", "Ge", "Ge", "Ge", "Ge", "Ge", "Ge", "Ge", "Ge", "Ge", "W", "W", "W", "W", "W", "W", "Ge", "Ge", "Ge", "Ge", "Ge", "Ge", "Ge", "Ge", "Ge", "Ge", "Ge", "Ge", "W", "W", "W", "W", "W", "W", "Ge", "Ge", "Ge", "Ge", "Ge", "Ge", "Ge", "Ge", "Ge", "Ge", "Ge", "Ge", "W", "W", "W", "W", "W", "W", "Ge", "Ge", "Ge", "Ge", "Ge", "Ge"], "cartesian_positions_angstrom": [[0.522, 4.069, -19.365], [3.348, 6.059, -19.369], [-3.36, 7.041, -19.297], [-1.996, 2.275, -19.296], [-0.73, 8.902, -19.221], [-6.149, 5.018, -19.17], [0.884, 6.535, -18.499], [2.193, 1.956, -18.474], [4.767, 3.921, -18.515], [7.464, 5.748, -18.432], [-1.928, 4.842, -18.396], [3.639, 8.501, -18.305], [2.32, 4.503, -17.532], [-1.343, 7.079, -17.369], [-4.33, 5.568, -17.33], [5.142, 6.334, -17.365], [-0.027, 2.17, -17.088], [1.644, 8.189, -16.583], [-0.706, 4.362, -16.175], [0.17, 10.194, -16.209], [-3.298, 3.675, -16.034], [2.616, 2.323, -15.984], [-1.778, 8.718, -15.708], [4.14, 4.282, -15.789], [6.048, 7.235, -14.166], [1.963, 7.126, -14.231], [-3.948, 5.504, -14.216], [-0.063, 11.366, -14.048], [-0.004, 5.644, -14.075], [-2.028, 7.059, -13.894], [-5.967, 6.947, -13.876], [4.072, 5.867, -13.92], [1.983, 8.511, -12.151], [-1.988, 2.793, -12.079], [-4.0, 4.216, -12.092], [0.014, 4.242, -12.056], [2.053, 2.877, -11.999], [-0.014, 9.936, -12.039], [-2.03, 8.546, -11.942], [4.019, 4.315, -11.999], [2.007, 7.123, -10.088], [6.035, 7.104, -10.028], [-6.015, 7.088, -10.03], [-2.011, 7.07, -10.0], [-4.021, 5.651, -10.071], [0.021, 5.679, -10.052], [-0.002, 11.349, -10.03], [4.015, 5.708, -9.996], [2.007, 8.509, -8.046], [-1.999, 2.844, -8.028], [2.01, 2.836, -8.024], [-2.007, 8.514, -8.015], [0.009, 4.264, -8.036], [-4.014, 4.254, -8.039], [0.002, 9.93, -8.024], [4.014, 4.258, -8.017], [-4.014, 5.676, -6.021], [2.007, 7.095, -6.021], [0.0, 0.0, -6.021], [-2.007, 7.095, -6.021], [0.0, 5.676, -6.021], [-2.007, 1.419, -6.021], [4.014, 5.676, -6.021], [2.007, 1.419, -6.021], [-2.007, 8.514, -4.014], [-4.014, 4.257, -4.014], [2.007, 2.838, -4.014], [0.0, 9.934, -4.014], [2.007, 8.514, -4.014], [0.0, 4.257, -4.014], [-2.007, 2.838, -4.014], [4.014, 4.257, -4.014], [0.0, 0.0, -2.007], [-2.007, 7.095, -2.007], [4.014, 5.676, -2.007], [2.007, 1.419, -2.007], [-4.014, 5.676, -2.007], [2.007, 7.095, -2.007], [0.0, 5.676, -2.007], [-2.007, 1.419, -2.007], [2.007, 2.838, 0.0], [0.0, 9.934, 0.0], [-2.007, 2.838, 0.0], [4.014, 4.257, 0.0], [-2.007, 8.514, 0.0], [-4.014, 4.257, 0.0], [2.007, 8.514, 0.0], [0.0, 4.257, 0.0], [4.014, 5.676, 2.007], [2.007, 1.419, 2.007], [0.0, 5.676, 2.007], [-2.007, 1.419, 2.007], [0.0, 0.0, 2.007], [-2.007, 7.095, 2.007], [-4.014, 5.676, 2.007], [2.007, 7.095, 2.007], [-2.007, 2.838, 4.014], [4.014, 4.257, 4.014], [2.007, 8.514, 4.014], [0.0, 4.257, 4.014], [2.007, 2.838, 4.014], [0.0, 9.934, 4.014], [-2.007, 8.514, 4.014], [-4.014, 4.257, 4.014], [0.0, 5.676, 6.021], [-2.007, 1.419, 6.021], [-4.014, 5.676, 6.021], [2.007, 7.095, 6.021], [4.014, 5.676, 6.021], [2.007, 1.419, 6.021], [0.0, 0.0, 6.021], [-2.007, 7.095, 6.021], [-0.002, 9.932, 8.01], [0.002, 4.255, 8.028], [4.011, 4.263, 8.022], [-4.024, 4.269, 8.041], [-2.012, 8.52, 8.01], [-2.014, 2.849, 8.022], [2.007, 2.839, 8.038], [2.006, 8.515, 8.034], [0.005, 5.679, 10.031], [0.004, 11.371, 9.992], [-4.036, 5.699, 10.05], [4.01, 5.692, 10.02], [-2.003, 7.081, 9.988], [6.017, 7.114, 10.03], [2.002, 7.104, 10.058], [-6.035, 7.125, 10.077], [4.029, 4.206, 11.968], [0.024, 9.951, 11.976], [-0.01, 4.308, 12.069], [-4.045, 4.285, 12.068], [-2.021, 2.91, 12.007], [-1.977, 8.518, 11.962], [1.981, 2.872, 12.109], [2.021, 8.513, 12.086], [5.986, 7.084, 13.93], [0.046, 11.434, 13.944], [4.022, 5.56, 13.975], [-4.127, 5.64, 14.124], [-2.077, 7.03, 13.895], [0.001, 5.645, 14.172], [2.074, 7.006, 14.069], [1.978, 1.582, 14.238], [-0.015, 9.621, 15.646], [-2.182, 8.344, 15.966], [0.573, 3.895, 15.995], [-5.381, 4.348, 16.091], [-2.204, 2.598, 16.127], [4.017, 4.504, 16.262], [3.055, 7.658, 16.459], [-2.75, 5.141, 16.544], [7.041, 5.758, 16.928], [1.958, 1.762, 16.981], [0.491, 6.515, 16.996], [2.095, 4.309, 18.07], [-0.461, 2.344, 18.016], [4.749, 6.308, 18.054], [0.871, 8.973, 18.071], [-1.826, 7.043, 18.153], [-4.643, 5.428, 18.273], [-1.626, 9.617, 18.895], [-4.278, 7.88, 18.953], [-3.056, 3.117, 18.92], [-0.386, 4.902, 18.949], [-7.101, 5.877, 18.983], [2.335, 6.831, 19.0], [1.205, 2.83, 20.019], [-2.837, 5.669, 20.104], [3.873, 4.738, 19.992], [-0.149, 7.533, 20.061], [6.474, 6.648, 20.012], [2.512, 9.421, 20.027], [-2.602, 8.202, 21.063], [1.422, 5.328, 21.09], [0.055, 10.062, 21.04], [4.058, 7.251, 21.107], [-5.294, 6.321, 21.09], [-1.283, 3.437, 21.029], [-1.008, 5.939, 22.097], [2.983, 3.154, 22.091], [1.647, 7.842, 22.106], [5.638, 5.029, 22.065], [-3.719, 4.054, 22.109], [0.281, 1.238, 22.075], [0.463, 3.858, 23.092], [-3.559, 6.716, 23.061], [3.118, 5.749, 23.098], [-0.901, 8.617, 23.085], [-2.238, 1.968, 23.086], [-6.274, 4.817, 23.067], [-3.342, 9.234, 24.097], [0.686, 6.356, 24.118], [-0.685, 11.12, 24.098], [3.349, 8.239, 24.144], [-6.001, 7.305, 24.044], [-1.972, 4.467, 24.086], [-1.774, 7.002, 25.102], [2.246, 4.19, 25.217], [0.924, 8.841, 25.12], [4.871, 6.055, 25.162], [-4.467, 5.131, 25.088], [-0.428, 2.294, 25.121]]}}, {"contact_face": "(101)", "contact_strains_percent": [5.4, -1.8], "area_angstrom2": 91.1, "formula": "Al55As56Ge57W24", "electron_barrier_eV": 0.88, "hole_barrier_eV": 1.12, "interface_energy_J_per_m2": 1.19, "rough_electron_barriers_at_the_semiconductors_upper_and_lower_faces_from_the_field_in_its_middle_eV": [1.05, 0.7], "k_mesh": [4, 2, 1], "largest_force_eV_per_angstrom": 0.075, "relaxation_settled": true, "thickest_mixed_layer_angstrom": 0.2, "contact_atoms": 81, "contact_atoms_over_3.6_angstrom_from_the_semiconductors": 61, "structure_from_the_learned_potential": {"lattice_angstrom": [[4.014, 5.676, 0.0], [-12.041, 5.676, 0.0], [-1.752, 0.329, 42.976]], "species": ["Ge", "Ge", "Ge", "Ge", "Ge", "Ge", "W", "W", "W", "W", "W", "W", "Ge", "Ge", "Ge", "Ge", "Ge", "Ge", "Ge", "Ge", "Ge", "Ge", "Al", "Al", "As", "Al", "Ge", "As", "As", "As", "As", "As", "As", "Al", "As", "Al", "Al", "Al", "Al", "Al", "Al", "Al", "As", "As", "As", "As", "Al", "As", "Al", "As", "Al", "As", "Al", "As", "Al", "As", "Al", "As", "Al", "As", "Al", "As", "Al", "As", "Al", "As", "Al", "As", "Al", "As", "Al", "As", "Al", "As", "Al", "As", "Al", "As", "Al", "As", "Al", "As", "Al", "As", "Al", "As", "Al", "As", "Al", "As", "Al", "As", "Al", "As", "Al", "As", "Al", "As", "Al", "As", "Al", "As", "As", "As", "As", "As", "Al", "Al", "Al", "Al", "Al", "Al", "As", "Al", "Al", "As", "As", "As", "As", "Al", "As", "Al", "As", "Al", "As", "Al", "As", "Al", "Al", "As", "As", "Al", "As", "Al", "Ge", "Ge", "Ge", "Ge", "Ge", "Ge", "Ge", "Ge", "Ge", "Ge", "W", "W", "W", "W", "W", "W", "Ge", "Ge", "Ge", "Ge", "Ge", "Ge", "Ge", "Ge", "Ge", "Ge", "Ge", "Ge", "W", "W", "W", "W", "W", "W", "Ge", "Ge", "Ge", "Ge", "Ge", "Ge", "Ge", "Ge", "Ge", "Ge", "Ge", "Ge", "W", "W", "W", "W", "W", "W", "Ge", "Ge", "Ge", "Ge", "Ge", "Ge"], "cartesian_positions_angstrom": [[-1.977, 6.0, -16.893], [-4.041, 3.052, -16.8], [-6.724, 6.868, -16.804], [0.604, 2.108, -16.835], [2.734, 5.101, -16.795], [-4.632, 9.729, -16.608], [-8.834, 8.328, -16.103], [-10.802, 5.365, -16.047], [-4.129, 7.224, -15.96], [0.541, 6.338, -15.957], [-6.086, 4.481, -15.938], [-1.432, 3.603, -15.951], [1.143, 3.89, -15.015], [-6.499, 8.731, -14.858], [-3.58, 4.802, -14.841], [-1.993, 7.854, -14.55], [-1.842, 1.719, -14.225], [-9.435, 6.778, -14.162], [-0.811, 5.346, -14.03], [-7.522, 5.272, -13.956], [-11.973, 5.855, -13.902], [-5.332, 6.649, -13.782], [-10.024, 8.371, -12.236], [-6.054, 8.53, -12.119], [-3.951, 4.351, -12.187], [-1.851, 8.445, -12.099], [-2.072, 2.772, -12.004], [-8.088, 9.96, -12.01], [-0.041, 4.175, -11.952], [-7.929, 4.065, -11.904], [-10.025, 7.103, -10.083], [-6.041, 7.114, -10.079], [-1.954, 7.086, -10.055], [-3.998, 5.728, -10.109], [-2.025, 1.395, -9.98], [-8.022, 5.667, -10.029], [-8.011, 11.358, -10.007], [-0.013, 5.637, -9.971], [-10.016, 8.485, -8.041], [-6.02, 8.503, -8.034], [-1.997, 8.521, -8.033], [-2.03, 2.869, -7.995], [-4.021, 4.296, -8.08], [-8.028, 4.249, -8.027], [-8.028, 9.928, -8.024], [0.016, 4.219, -8.0], [-8.028, 5.676, -6.021], [-6.021, 7.095, -6.021], [-4.014, 5.676, -6.021], [-2.007, 7.095, -6.021], [-12.041, 5.676, -6.021], [-10.034, 7.095, -6.021], [0.0, 5.676, -6.021], [-2.007, 1.419, -6.021], [-6.021, 8.514, -4.014], [-8.028, 4.257, -4.014], [-6.021, 2.838, -4.014], [-4.014, 4.257, -4.014], [-10.034, 8.514, -4.014], [-8.028, 9.934, -4.014], [-2.007, 2.838, -4.014], [0.0, 4.257, -4.014], [-8.028, 5.676, -2.007], [-6.021, 7.095, -2.007], [-4.014, 5.676, -2.007], [-2.007, 7.095, -2.007], [0.0, 0.0, -2.007], [-10.034, 7.095, -2.007], [0.0, 5.676, -2.007], [-2.007, 1.419, -2.007], [-6.021, 8.514, 0.0], [-8.028, 4.257, 0.0], [-6.021, 2.838, 0.0], [-4.014, 4.257, 0.0], [-10.034, 8.514, 0.0], [-8.028, 9.934, 0.0], [-2.007, 2.838, 0.0], [0.0, 4.257, 0.0], [-8.028, 5.676, 2.007], [-6.021, 7.095, 2.007], [-4.014, 5.676, 2.007], [-2.007, 7.095, 2.007], [-12.041, 5.676, 2.007], [-10.034, 7.095, 2.007], [0.0, 5.676, 2.007], [-2.007, 1.419, 2.007], [-6.021, 8.514, 4.014], [-8.028, 4.257, 4.014], [-6.021, 2.838, 4.014], [-4.014, 4.257, 4.014], [2.007, 2.838, 4.014], [-8.028, 9.934, 4.014], [-2.007, 2.838, 4.014], [0.0, 4.257, 4.014], [-8.028, 5.676, 6.021], [-6.021, 7.095, 6.021], [-4.014, 5.676, 6.021], [-2.007, 7.095, 6.021], [-12.041, 5.676, 6.021], [-10.034, 7.095, 6.021], [0.0, 5.676, 6.021], [-2.007, 1.419, 6.021], [-0.016, 4.242, 7.997], [-8.011, 9.921, 8.011], [-8.022, 4.261, 8.044], [-4.025, 4.268, 8.063], [-2.028, 2.846, 7.996], [-10.029, 8.52, 8.023], [-6.004, 8.503, 8.039], [-2.014, 8.503, 8.065], [-0.049, 5.67, 9.981], [-8.003, 11.364, 9.989], [-2.031, 1.364, 9.938], [-8.017, 5.684, 10.056], [-4.014, 5.658, 10.112], [-10.014, 7.112, 10.04], [-6.003, 7.095, 10.071], [-2.031, 7.121, 10.132], [-0.058, 4.17, 11.906], [-2.061, 2.769, 11.917], [-7.978, 9.961, 11.993], [-10.008, 8.573, 12.025], [-8.039, 4.322, 12.112], [-5.982, 8.54, 12.068], [-4.019, 4.226, 12.149], [-2.046, 8.534, 12.204], [-2.075, 1.166, 13.763], [-0.147, 5.568, 13.88], [-7.884, 11.397, 13.981], [-5.936, 7.086, 14.054], [-9.985, 7.298, 14.106], [-8.007, 5.756, 14.136], [-2.029, 7.079, 14.222], [-3.973, 5.574, 14.238], [-2.302, 2.586, 15.737], [-0.464, 4.223, 15.891], [-6.981, 4.303, 15.998], [-7.475, 10.023, 16.043], [1.523, 2.819, 16.304], [-5.944, 7.87, 16.405], [-4.0, 4.598, 16.704], [-1.92, 7.317, 16.82], [-8.936, 5.445, 16.913], [2.79, 6.375, 17.051], [-3.524, 2.164, 17.989], [-4.107, 8.741, 18.025], [-6.203, 5.838, 18.037], [-8.898, 9.663, 18.084], [-1.571, 4.964, 18.078], [-10.899, 6.67, 18.085], [0.967, 5.288, 18.703], [-3.675, 6.284, 18.826], [-8.267, 7.253, 18.805], [-0.931, 2.561, 18.89], [-5.627, 3.445, 18.907], [-6.32, 9.973, 18.964], [-7.736, 4.802, 19.964], [-1.013, 6.673, 19.97], [3.578, 5.719, 20.014], [-5.705, 7.607, 19.97], [-3.076, 3.838, 19.955], [1.611, 2.842, 19.955], [1.479, 7.091, 20.997], [-7.884, 8.969, 21.013], [-3.19, 8.039, 21.021], [-0.541, 4.232, 21.017], [-9.896, 6.117, 21.016], [-5.214, 5.188, 21.02], [-4.672, 2.777, 22.015], [1.991, 4.656, 21.999], [-5.332, 9.387, 22.029], [-2.674, 5.618, 22.002], [0.014, 1.824, 22.03], [-7.355, 6.555, 22.02], [-6.727, 4.102, 23.025], [-0.042, 6.003, 23.014], [-7.384, 10.72, 23.02], [-4.727, 6.944, 23.014], [-2.057, 3.16, 22.997], [-9.42, 7.877, 23.0], [2.497, 6.42, 24.01], [-6.871, 8.295, 24.026], [-2.192, 7.364, 24.03], [0.484, 3.578, 24.01], [-8.851, 5.477, 24.017], [-4.186, 4.526, 24.022], [-3.682, 2.122, 25.075], [-8.989, 9.653, 24.986], [-4.38, 8.759, 25.076], [-1.641, 4.931, 25.048], [-10.999, 6.811, 25.075], [-6.337, 5.876, 25.071]]}, "structure_relaxed_in_r2scan": {"lattice_angstrom": [[4.014, 5.676, 0.0], [-12.041, 5.676, 0.0], [-1.824, 0.404, 42.939]], "species": ["Ge", "Ge", "Ge", "Ge", "Ge", "Ge", "W", "W", "W", "W", "W", "W", "Ge", "Ge", "Ge", "Ge", "Ge", "Ge", "Ge", "Ge", "Ge", "Ge", "Al", "Al", "As", "Al", "Ge", "As", "As", "As", "As", "As", "As", "Al", "As", "Al", "Al", "Al", "Al", "Al", "Al", "Al", "As", "As", "As", "As", "Al", "As", "Al", "As", "Al", "As", "Al", "As", "Al", "As", "Al", "As", "Al", "As", "Al", "As", "Al", "As", "Al", "As", "Al", "As", "Al", "As", "Al", "As", "Al", "As", "Al", "As", "Al", "As", "Al", "As", "Al", "As", "Al", "As", "Al", "As", "Al", "As", "Al", "As", "Al", "As", "Al", "As", "Al", "As", "Al", "As", "Al", "As", "Al", "As", "As", "As", "As", "As", "Al", "Al", "Al", "Al", "Al", "Al", "As", "Al", "Al", "As", "As", "As", "As", "Al", "As", "Al", "As", "Al", "As", "Al", "As", "Al", "Al", "As", "As", "Al", "As", "Al", "Ge", "Ge", "Ge", "Ge", "Ge", "Ge", "Ge", "Ge", "Ge", "Ge", "W", "W", "W", "W", "W", "W", "Ge", "Ge", "Ge", "Ge", "Ge", "Ge", "Ge", "Ge", "Ge", "Ge", "Ge", "Ge", "W", "W", "W", "W", "W", "W", "Ge", "Ge", "Ge", "Ge", "Ge", "Ge", "Ge", "Ge", "Ge", "Ge", "Ge", "Ge", "W", "W", "W", "W", "W", "W", "Ge", "Ge", "Ge", "Ge", "Ge", "Ge"], "cartesian_positions_angstrom": [[-1.927, 5.929, -16.889], [-3.989, 2.991, -16.825], [-6.698, 6.793, -16.759], [0.631, 2.04, -16.853], [2.789, 5.058, -16.781], [-4.632, 9.638, -16.643], [-8.83, 8.284, -16.131], [-10.781, 5.335, -16.063], [-4.102, 7.149, -15.968], [0.604, 6.291, -15.986], [-6.074, 4.402, -15.959], [-1.405, 3.553, -15.982], [1.122, 3.821, -15.053], [-6.55, 8.736, -14.81], [-3.593, 4.771, -14.875], [-2.115, 7.873, -14.487], [-1.79, 1.7, -14.219], [-9.399, 6.748, -14.141], [-0.743, 5.335, -14.07], [-7.469, 5.245, -13.984], [-11.925, 5.868, -13.899], [-5.308, 6.692, -13.756], [-10.036, 8.31, -12.234], [-6.093, 8.572, -12.128], [-3.967, 4.344, -12.162], [-1.875, 8.441, -12.063], [-2.086, 2.763, -12.019], [-8.137, 9.959, -11.994], [-0.04, 4.154, -11.971], [-7.946, 4.08, -11.893], [-10.038, 7.094, -10.062], [-6.045, 7.132, -10.086], [-1.962, 7.068, -10.036], [-4.015, 5.722, -10.105], [-2.031, 1.4, -9.979], [-8.02, 5.678, -10.024], [-8.025, 11.354, -10.004], [-0.012, 5.628, -9.983], [-10.023, 8.488, -8.038], [-6.022, 8.503, -8.04], [-1.999, 8.517, -8.035], [-2.04, 2.871, -8.002], [-4.028, 4.3, -8.071], [-8.027, 4.251, -8.024], [-8.031, 9.927, -8.015], [0.011, 4.222, -7.999], [-8.028, 5.676, -6.021], [-6.021, 7.095, -6.021], [-4.014, 5.676, -6.021], [-2.007, 7.095, -6.021], [-12.041, 5.676, -6.021], [-10.034, 7.095, -6.021], [0.0, 5.676, -6.021], [-2.007, 1.419, -6.021], [-6.021, 8.514, -4.014], [-8.028, 4.257, -4.014], [-6.021, 2.838, -4.014], [-4.014, 4.257, -4.014], [-10.034, 8.514, -4.014], [-8.028, 9.934, -4.014], [-2.007, 2.838, -4.014], [0.0, 4.257, -4.014], [-8.028, 5.676, -2.007], [-6.021, 7.095, -2.007], [-4.014, 5.676, -2.007], [-2.007, 7.095, -2.007], [0.0, 0.0, -2.007], [-10.034, 7.095, -2.007], [0.0, 5.676, -2.007], [-2.007, 1.419, -2.007], [-6.021, 8.514, 0.0], [-8.028, 4.257, 0.0], [-6.021, 2.838, 0.0], [-4.014, 4.257, 0.0], [-10.034, 8.514, 0.0], [-8.028, 9.934, 0.0], [-2.007, 2.838, 0.0], [0.0, 4.257, 0.0], [-8.028, 5.676, 2.007], [-6.021, 7.095, 2.007], [-4.014, 5.676, 2.007], [-2.007, 7.095, 2.007], [-12.041, 5.676, 2.007], [-10.034, 7.095, 2.007], [0.0, 5.676, 2.007], [-2.007, 1.419, 2.007], [-6.021, 8.514, 4.014], [-8.028, 4.257, 4.014], [-6.021, 2.838, 4.014], [-4.014, 4.257, 4.014], [2.007, 2.838, 4.014], [-8.028, 9.934, 4.014], [-2.007, 2.838, 4.014], [0.0, 4.257, 4.014], [-8.028, 5.676, 6.021], [-6.021, 7.095, 6.021], [-4.014, 5.676, 6.021], [-2.007, 7.095, 6.021], [-12.041, 5.676, 6.021], [-10.034, 7.095, 6.021], [0.0, 5.676, 6.021], [-2.007, 1.419, 6.021], [-0.018, 4.249, 7.996], [-8.013, 9.928, 8.008], [-8.022, 4.275, 8.049], [-4.027, 4.281, 8.061], [-2.032, 2.852, 7.994], [-10.032, 8.526, 8.023], [-6.004, 8.51, 8.043], [-2.015, 8.512, 8.063], [-0.054, 5.678, 9.984], [-8.008, 11.377, 9.985], [-2.037, 1.376, 9.929], [-8.014, 5.696, 10.07], [-4.016, 5.679, 10.109], [-10.015, 7.12, 10.033], [-6.003, 7.116, 10.078], [-2.03, 7.138, 10.124], [-0.071, 4.182, 11.904], [-2.078, 2.794, 11.901], [-7.98, 9.957, 11.973], [-10.023, 8.589, 12.011], [-8.023, 4.344, 12.127], [-5.966, 8.564, 12.078], [-4.03, 4.261, 12.144], [-2.038, 8.542, 12.198], [-2.103, 1.171, 13.715], [-0.16, 5.547, 13.905], [-7.914, 11.443, 13.91], [-5.95, 7.098, 14.074], [-9.991, 7.289, 14.073], [-8.01, 5.734, 14.193], [-2.01, 7.096, 14.215], [-3.935, 5.57, 14.267], [-2.264, 2.621, 15.664], [-0.423, 4.21, 15.936], [-6.938, 4.254, 16.007], [-7.617, 10.142, 16.016], [1.527, 2.743, 16.296], [-5.851, 7.728, 16.45], [-3.846, 4.537, 16.704], [-1.865, 7.233, 16.85], [-8.959, 5.325, 16.883], [2.853, 6.371, 17.026], [-3.461, 2.115, 18.017], [-4.082, 8.68, 18.038], [-6.166, 5.772, 18.09], [-8.858, 9.571, 18.097], [-1.514, 4.923, 18.151], [-10.858, 6.612, 18.121], [1.028, 5.266, 18.717], [-3.639, 6.252, 18.889], [-8.287, 7.151, 18.861], [-0.915, 2.512, 18.904], [-5.603, 3.399, 18.887], [-6.311, 9.929, 18.993], [-7.724, 4.726, 19.98], [-1.003, 6.662, 19.972], [3.596, 5.662, 19.988], [-5.701, 7.56, 19.976], [-3.065, 3.806, 19.968], [1.616, 2.809, 19.956], [1.501, 7.05, 20.987], [-7.878, 8.927, 21.026], [-3.197, 7.985, 21.016], [-0.522, 4.206, 21.037], [-9.861, 6.089, 21.004], [-5.2, 5.159, 21.033], [-4.68, 2.768, 21.997], [2.005, 4.632, 21.988], [-5.336, 9.365, 22.022], [-2.661, 5.604, 22.012], [0.02, 1.789, 22.005], [-7.35, 6.53, 22.021], [-6.747, 4.076, 23.008], [-0.048, 5.997, 22.997], [-7.407, 10.702, 23.0], [-4.732, 6.923, 23.0], [-2.068, 3.142, 22.979], [-9.418, 7.858, 22.997], [2.486, 6.414, 23.969], [-6.892, 8.316, 24.019], [-2.198, 7.361, 23.998], [0.457, 3.578, 23.978], [-8.887, 5.455, 23.986], [-4.22, 4.516, 23.999], [-3.701, 2.136, 25.024], [-9.017, 9.652, 24.983], [-4.396, 8.744, 25.056], [-1.654, 4.947, 25.017], [-11.02, 6.811, 25.058], [-6.373, 5.882, 25.046]]}}, {"contact_face": "(101)", "contact_strains_percent": [5.4, -1.8], "area_angstrom2": 91.1, "formula": "Al56As57Ge57W24", "electron_barrier_eV": 0.95, "hole_barrier_eV": 1.04, "interface_energy_J_per_m2": 1.19, "rough_electron_barriers_at_the_semiconductors_upper_and_lower_faces_from_the_field_in_its_middle_eV": [0.89, 1.01], "k_mesh": [4, 2, 1], "largest_force_eV_per_angstrom": 0.105, "relaxation_settled": true, "thickest_mixed_layer_angstrom": 0.1, "contact_atoms": 81, "contact_atoms_over_3.6_angstrom_from_the_semiconductors": 58, "structure_from_the_learned_potential": {"lattice_angstrom": [[-4.014, 5.676, 0.0], [-12.041, -5.676, 0.0], [1.186, -1.664, 43.094]], "species": ["Ge", "Ge", "Ge", "Ge", "Ge", "Ge", "W", "W", "W", "W", "W", "W", "Ge", "Ge", "Ge", "Ge", "Ge", "Ge", "Ge", "Ge", "Ge", "Ge", "Ge", "Al", "As", "As", "Al", "Al", "As", "Al", "As", "As", "As", "As", "As", "Al", "Al", "Al", "Al", "Al", "Al", "Al", "Al", "As", "As", "As", "As", "Al", "As", "Al", "As", "Al", "As", "Al", "As", "Al", "As", "Al", "As", "Al", "As", "Al", "As", "Al", "As", "Al", "As", "Al", "As", "Al", "As", "Al", "As", "Al", "As", "Al", "As", "Al", "As", "Al", "As", "Al", "As", "Al", "As", "Al", "As", "Al", "As", "Al", "As", "Al", "As", "Al", "As", "Al", "As", "Al", "As", "Al", "As", "Al", "As", "As", "As", "As", "As", "Al", "Al", "Al", "Al", "Al", "Al", "Al", "Al", "As", "As", "As", "As", "As", "Al", "As", "As", "As", "Al", "Al", "Al", "Al", "As", "As", "Al", "As", "Al", "Al", "As", "Ge", "As", "Ge", "Ge", "Ge", "Ge", "Ge", "Ge", "Ge", "Ge", "Ge", "W", "W", "W", "W", "W", "W", "Ge", "Ge", "Ge", "Ge", "Ge", "Ge", "Ge", "Ge", "Ge", "Ge", "Ge", "Ge", "W", "W", "W", "W", "W", "W", "Ge", "Ge", "Ge", "Ge", "Ge", "Ge", "Ge", "Ge", "Ge", "Ge", "Ge", "Ge", "W", "W", "W", "W", "W", "W", "Ge", "Ge", "Ge", "Ge", "Ge", "Ge"], "cartesian_positions_angstrom": [[-4.628, 0.039, -17.128], [-10.639, -2.822, -17.048], [-14.061, -1.885, -16.923], [-7.939, 0.971, -16.944], [-11.3, 1.858, -16.93], [-5.408, 4.807, -16.755], [-6.842, -1.369, -16.167], [-7.503, 3.438, -16.112], [-4.116, 2.484, -16.043], [-12.636, -4.128, -15.989], [-13.421, 0.543, -15.981], [-10.09, -0.354, -15.99], [-12.185, -1.681, -15.048], [-8.882, -2.554, -15.047], [-3.608, 4.824, -14.809], [-5.283, 0.079, -14.754], [-9.45, 2.267, -14.778], [-6.022, 2.437, -14.262], [-2.406, 1.6, -14.171], [-8.051, -0.087, -14.134], [-10.833, -4.174, -14.03], [-3.193, -0.735, -13.893], [-11.573, 0.587, -13.899], [-10.085, 2.691, -12.256], [-3.995, 4.452, -12.14], [-12.125, -1.381, -12.143], [-2.133, 2.868, -12.04], [-10.146, -2.815, -12.003], [-8.048, -1.495, -12.036], [-5.919, 2.911, -11.851], [-4.032, -1.592, -11.781], [-10.037, 1.383, -10.132], [-2.018, 1.464, -10.018], [-10.021, -4.223, -10.007], [-5.983, 1.358, -9.986], [-4.007, 5.757, -10.069], [-12.062, -0.007, -10.072], [-8.025, -0.026, -10.052], [-3.977, -0.004, -9.948], [-10.038, 2.803, -8.071], [-6.005, 2.834, -8.013], [-2.017, 2.864, -8.008], [-10.03, -2.816, -8.003], [-4.022, 4.288, -8.068], [-12.044, -1.407, -8.047], [-8.013, -1.421, -8.033], [-4.009, -1.457, -7.994], [-12.041, 0.0, -6.021], [-2.007, 1.419, -6.021], [-8.028, 0.0, -6.021], [-10.034, -4.257, -6.021], [-4.014, 0.0, -6.021], [-10.034, 1.419, -6.021], [-16.055, 0.0, -6.021], [-6.021, 1.419, -6.021], [-10.034, 2.838, -4.014], [-12.041, -1.419, -4.014], [-6.021, 2.838, -4.014], [-8.028, -1.419, -4.014], [-2.007, 2.838, -4.014], [-4.014, -1.419, -4.014], [-10.034, -2.838, -4.014], [-4.014, 4.257, -4.014], [-4.014, 0.0, -2.007], [-10.034, 1.419, -2.007], [0.0, 0.0, -2.007], [-6.021, 1.419, -2.007], [-12.041, 0.0, -2.007], [-2.007, 1.419, -2.007], [-8.028, 0.0, -2.007], [-10.034, -4.257, -2.007], [-2.007, 2.838, 0.0], [-4.014, -1.419, 0.0], [-10.034, -2.838, 0.0], [-4.014, 4.257, 0.0], [-10.034, 2.838, 0.0], [-12.041, -1.419, 0.0], [-6.021, 2.838, 0.0], [-8.028, -1.419, 0.0], [-12.041, 0.0, 2.007], [-2.007, 1.419, 2.007], [-8.028, 0.0, 2.007], [-10.034, -4.257, 2.007], [-4.014, 0.0, 2.007], [-10.034, 1.419, 2.007], [-16.055, 0.0, 2.007], [-6.021, 1.419, 2.007], [-6.021, -2.838, 4.014], [-12.041, -1.419, 4.014], [-6.021, 2.838, 4.014], [-8.028, -1.419, 4.014], [-2.007, 2.838, 4.014], [-4.014, -1.419, 4.014], [-10.034, -2.838, 4.014], [-4.014, 4.257, 4.014], [-4.014, 0.0, 6.021], [-10.034, 1.419, 6.021], [-4.014, 5.676, 6.021], [-6.021, 1.419, 6.021], [-12.041, 0.0, 6.021], [-2.007, 1.419, 6.021], [-8.028, 0.0, 6.021], [-10.034, -4.257, 6.021], [-4.02, -1.424, 8.01], [-12.042, -1.435, 8.028], [-4.021, 4.256, 8.032], [-8.021, -1.42, 8.04], [-6.025, 2.843, 8.015], [-10.03, -2.841, 8.017], [-10.038, 2.826, 8.031], [-2.012, 2.83, 8.048], [-4.015, 0.026, 9.974], [-4.041, 5.678, 10.029], [-12.05, -0.039, 10.04], [-8.008, 0.002, 10.045], [-10.04, -4.296, 10.005], [-10.04, 1.378, 10.036], [-6.014, 1.442, 10.044], [-2.019, 1.449, 10.112], [-4.049, -1.448, 11.925], [-10.008, -2.828, 11.947], [-12.028, -1.447, 12.07], [-8.012, -1.47, 12.031], [-4.013, 4.322, 12.085], [-6.035, 2.92, 12.018], [-10.036, 2.782, 12.039], [-2.032, 2.853, 12.178], [-4.076, 0.065, 13.792], [-6.167, 1.288, 13.855], [-9.895, -4.238, 13.948], [-4.022, 5.853, 14.039], [-9.999, 1.369, 14.058], [-11.997, -0.107, 14.146], [-8.119, -0.188, 14.11], [-2.108, 1.458, 14.261], [-12.45, -2.021, 15.905], [-4.595, -0.981, 15.906], [-9.261, -3.104, 16.051], [-3.752, 4.424, 16.037], [-9.587, 2.467, 16.25], [-6.082, 1.596, 16.259], [-6.442, 3.907, 16.557], [-8.432, -0.826, 16.662], [-2.553, 1.75, 16.922], [-11.942, 0.075, 16.98], [-11.313, -4.744, 17.084], [-14.054, -1.373, 17.992], [-10.721, -2.281, 17.976], [-7.48, -3.245, 17.974], [-4.602, 0.532, 18.048], [-7.984, 1.446, 18.031], [-1.264, -0.314, 18.19], [-6.709, -0.839, 18.712], [-4.184, 3.01, 18.894], [-10.058, 0.146, 18.857], [-12.826, -3.553, 19.011], [-7.459, 3.934, 18.978], [-13.487, 1.095, 19.025], [-15.552, -0.287, 20.079], [-2.872, 0.722, 20.036], [-9.578, 2.566, 19.933], [-6.208, 1.578, 19.959], [-8.879, -2.116, 19.944], [-12.219, -1.181, 20.014], [-4.966, -0.619, 21.021], [-8.324, 0.31, 21.014], [-10.995, -3.445, 21.03], [-11.674, 1.27, 21.015], [-2.312, 3.193, 21.046], [-5.662, 4.115, 21.043], [-4.414, 1.871, 22.033], [-7.744, 2.786, 22.024], [-10.412, -0.988, 22.034], [-7.072, -1.922, 21.981], [-13.762, -0.05, 22.092], [-1.058, 0.908, 22.079], [-3.842, 4.228, 23.09], [-3.178, -0.477, 23.022], [-9.855, 1.391, 23.004], [-6.504, 0.438, 23.024], [-9.181, -3.324, 22.998], [-12.534, -2.387, 23.05], [-5.258, -1.812, 24.019], [-8.603, -0.883, 24.051], [-11.289, -4.637, 24.064], [-11.963, 0.072, 24.062], [-2.6, 1.99, 24.062], [-5.955, 2.93, 24.033], [-4.716, 0.732, 25.103], [-8.072, 1.581, 25.046], [-10.709, -2.172, 25.077], [-7.39, -3.092, 25.016], [-14.066, -1.27, 25.138], [-1.324, -0.267, 25.133]]}, "structure_relaxed_in_r2scan": {"lattice_angstrom": [[-4.014, 5.676, 0.0], [-12.041, -5.676, 0.0], [1.217, -1.566, 43.044]], "species": ["Ge", "Ge", "Ge", "Ge", "Ge", "Ge", "W", "W", "W", "W", "W", "W", "Ge", "Ge", "Ge", "Ge", "Ge", "Ge", "Ge", "Ge", "Ge", "Ge", "Ge", "Al", "As", "As", "Al", "Al", "As", "Al", "As", "As", "As", "As", "As", "Al", "Al", "Al", "Al", "Al", "Al", "Al", "Al", "As", "As", "As", "As", "Al", "As", "Al", "As", "Al", "As", "Al", "As", "Al", "As", "Al", "As", "Al", "As", "Al", "As", "Al", "As", "Al", "As", "Al", "As", "Al", "As", "Al", "As", "Al", "As", "Al", "As", "Al", "As", "Al", "As", "Al", "As", "Al", "As", "Al", "As", "Al", "As", "Al", "As", "Al", "As", "Al", "As", "Al", "As", "Al", "As", "Al", "As", "Al", "As", "As", "As", "As", "As", "Al", "Al", "Al", "Al", "Al", "Al", "Al", "Al", "As", "As", "As", "As", "As", "Al", "As", "As", "As", "Al", "Al", "Al", "Al", "As", "As", "Al", "As", "Al", "Al", "As", "Ge", "As", "Ge", "Ge", "Ge", "Ge", "Ge", "Ge", "Ge", "Ge", "Ge", "W", "W", "W", "W", "W", "W", "Ge", "Ge", "Ge", "Ge", "Ge", "Ge", "Ge", "Ge", "Ge", "Ge", "Ge", "Ge", "W", "W", "W", "W", "W", "W", "Ge", "Ge", "Ge", "Ge", "Ge", "Ge", "Ge", "Ge", "Ge", "Ge", "Ge", "Ge", "W", "W", "W", "W", "W", "W", "Ge", "Ge", "Ge", "Ge", "Ge", "Ge"], "cartesian_positions_angstrom": [[-4.65, -0.013, -16.981], [-10.643, -2.876, -17.019], [-14.029, -1.944, -16.937], [-7.986, 0.929, -16.927], [-11.293, 1.798, -16.911], [-5.38, 4.756, -16.829], [-6.832, -1.392, -16.198], [-7.47, 3.425, -16.186], [-4.094, 2.506, -16.1], [-12.632, -4.152, -15.991], [-13.431, 0.492, -15.942], [-10.086, -0.382, -15.983], [-12.174, -1.732, -15.033], [-8.829, -2.624, -15.068], [-3.587, 4.831, -14.834], [-5.635, 0.172, -14.586], [-9.367, 2.314, -14.772], [-5.966, 2.545, -14.284], [-2.459, 1.575, -14.166], [-8.212, -0.274, -14.081], [-10.814, -4.172, -14.016], [-3.412, -0.674, -14.031], [-11.534, 0.522, -13.887], [-10.007, 2.672, -12.267], [-3.948, 4.485, -12.121], [-12.116, -1.395, -12.09], [-2.121, 2.853, -12.054], [-10.166, -2.858, -11.956], [-8.046, -1.587, -11.968], [-5.892, 2.985, -11.873], [-4.009, -1.549, -11.815], [-10.025, 1.384, -10.128], [-2.006, 1.468, -10.02], [-10.019, -4.24, -9.961], [-5.976, 1.388, -10.021], [-4.003, 5.75, -10.037], [-12.047, -0.0, -10.054], [-8.007, -0.012, -10.053], [-3.973, 0.017, -9.969], [-10.024, 2.808, -8.076], [-6.011, 2.83, -8.028], [-2.016, 2.86, -8.016], [-10.024, -2.804, -7.996], [-4.025, 4.276, -8.049], [-12.043, -1.407, -8.033], [-8.003, -1.414, -8.032], [-4.009, -1.442, -8.006], [-12.041, 0.0, -6.021], [-2.007, 1.419, -6.021], [-8.028, 0.0, -6.021], [-10.034, -4.257, -6.021], [-4.014, 0.0, -6.021], [-10.034, 1.419, -6.021], [-16.055, 0.0, -6.021], [-6.021, 1.419, -6.021], [-10.034, 2.838, -4.014], [-12.041, -1.419, -4.014], [-6.021, 2.838, -4.014], [-8.028, -1.419, -4.014], [-2.007, 2.838, -4.014], [-4.014, -1.419, -4.014], [-10.034, -2.838, -4.014], [-4.014, 4.257, -4.014], [-4.014, 0.0, -2.007], [-10.034, 1.419, -2.007], [0.0, 0.0, -2.007], [-6.021, 1.419, -2.007], [-12.041, 0.0, -2.007], [-2.007, 1.419, -2.007], [-8.028, 0.0, -2.007], [-10.034, -4.257, -2.007], [-2.007, 2.838, 0.0], [-4.014, -1.419, 0.0], [-10.034, -2.838, 0.0], [-4.014, 4.257, 0.0], [-10.034, 2.838, 0.0], [-12.041, -1.419, 0.0], [-6.021, 2.838, 0.0], [-8.028, -1.419, 0.0], [-12.041, 0.0, 2.007], [-2.007, 1.419, 2.007], [-8.028, 0.0, 2.007], [-10.034, -4.257, 2.007], [-4.014, 0.0, 2.007], [-10.034, 1.419, 2.007], [-16.055, 0.0, 2.007], [-6.021, 1.419, 2.007], [-6.021, -2.838, 4.014], [-12.041, -1.419, 4.014], [-6.021, 2.838, 4.014], [-8.028, -1.419, 4.014], [-2.007, 2.838, 4.014], [-4.014, -1.419, 4.014], [-10.034, -2.838, 4.014], [-4.014, 4.257, 4.014], [-4.014, 0.0, 6.021], [-10.034, 1.419, 6.021], [-4.014, 5.676, 6.021], [-6.021, 1.419, 6.021], [-12.041, 0.0, 6.021], [-2.007, 1.419, 6.021], [-8.028, 0.0, 6.021], [-10.034, -4.257, 6.021], [-4.017, -1.418, 8.014], [-12.041, -1.43, 8.027], [-4.02, 4.263, 8.034], [-8.019, -1.414, 8.04], [-6.02, 2.843, 8.028], [-10.028, -2.84, 8.021], [-10.034, 2.83, 8.034], [-2.011, 2.833, 8.05], [-4.013, 0.027, 9.992], [-4.045, 5.675, 10.048], [-12.043, -0.034, 10.046], [-7.994, 0.016, 10.048], [-10.042, -4.297, 9.999], [-10.035, 1.384, 10.033], [-6.005, 1.459, 10.062], [-2.019, 1.457, 10.105], [-4.037, -1.455, 11.929], [-9.992, -2.806, 11.925], [-12.02, -1.441, 12.068], [-7.996, -1.46, 12.015], [-4.018, 4.336, 12.11], [-6.028, 2.904, 12.071], [-10.024, 2.781, 12.043], [-2.034, 2.868, 12.166], [-4.099, 0.033, 13.821], [-6.178, 1.264, 13.905], [-9.865, -4.245, 13.882], [-3.998, 5.903, 14.058], [-9.993, 1.36, 14.053], [-11.984, -0.122, 14.167], [-8.127, -0.21, 14.116], [-2.131, 1.446, 14.217], [-12.518, -2.074, 15.855], [-4.565, -1.01, 15.944], [-9.269, -3.125, 16.021], [-3.697, 4.448, 16.02], [-9.555, 2.448, 16.26], [-6.127, 1.647, 16.324], [-6.251, 3.989, 16.387], [-8.433, -0.891, 16.674], [-2.613, 1.708, 16.938], [-11.977, 0.02, 16.948], [-11.447, -4.705, 17.016], [-14.069, -1.447, 17.995], [-10.726, -2.312, 17.948], [-7.493, -3.288, 17.986], [-4.637, 0.486, 18.1], [-8.052, 1.357, 18.099], [-1.306, -0.349, 18.244], [-6.734, -0.862, 18.796], [-4.176, 2.987, 18.907], [-10.153, 0.142, 18.873], [-12.835, -3.569, 18.994], [-7.48, 3.895, 18.856], [-13.524, 1.09, 18.938], [-15.539, -0.299, 20.048], [-2.899, 0.7, 20.045], [-9.584, 2.572, 19.926], [-6.224, 1.601, 19.94], [-8.907, -2.144, 19.92], [-12.25, -1.191, 19.996], [-4.973, -0.65, 21.022], [-8.31, 0.301, 21.01], [-11.014, -3.435, 20.997], [-11.672, 1.266, 20.99], [-2.327, 3.187, 21.048], [-5.659, 4.091, 21.046], [-4.397, 1.866, 22.035], [-7.746, 2.8, 21.995], [-10.423, -0.966, 22.004], [-7.089, -1.921, 21.969], [-13.747, -0.027, 22.06], [-1.04, 0.918, 22.063], [-3.808, 4.252, 23.056], [-3.156, -0.462, 23.011], [-9.865, 1.408, 22.97], [-6.51, 0.471, 22.985], [-9.191, -3.308, 22.969], [-12.51, -2.371, 23.01], [-5.232, -1.761, 23.969], [-8.571, -0.848, 24.006], [-11.268, -4.604, 24.029], [-11.932, 0.098, 24.048], [-2.59, 2.024, 24.029], [-5.936, 2.981, 23.986], [-4.678, 0.722, 25.064], [-8.044, 1.644, 24.987], [-10.692, -2.128, 25.046], [-7.367, -3.049, 24.973], [-14.032, -1.21, 25.107], [-1.311, -0.247, 25.1]]}}], "notes_on_the_results": {"notes": ["the chemical potentials given are in the middle of the range that the two crystals allow; the search could add or remove atoms at those, as if from a reservoir, and the interface energy includes what that gained; had the two crystals been their only source, with pure elements left over, the same cells would give about 1.2 J/m², or less if those elements reacted in turn"]}, "run_times": ["structure search with the learned potential PET-MAD, 7 runs (158 to 219 atoms): 475 to 961 s each on 16 vCPUs (AMD EPYC, Intel Xeon).", "r²SCAN relaxation in our DFT code, 3 runs (158 to 194 atoms): 259 to 990 s each on 16 vCPUs (Intel Xeon).", "r²SCAN single point in our DFT code (158 atoms): 442 s on 60 vCPUs (AMD EPYC).", "r²SCAN relaxation in our DFT code (203 atoms): 207 s on 60 vCPUs (AMD EPYC).", "r²SCAN single point in our DFT code, 3 runs (192 to 203 atoms): 88 to 272 s each on 60 vCPUs (AMD EPYC, Intel Xeon)."]}